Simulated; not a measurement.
{"material": "amorphous SiO₂/largely crystalline HfO₂ with an oxide layer of 50% Be and 50% Ho, at 10.9×10¹⁴ cations/cm²", "family": "thinner and thicker dipole layers between amorphous silica and largely crystalline hafnia", "design": {"dopant": "Ho", "codopant": "Be", "share": 50, "cations": 12}, "added_cations_1e14_per_cm2": {"Be": 5.44, "Ho": 5.44}, "method": "Learned potentials made this structure. NEP89 quenched the two films, and PET-MAD relaxed them, and then, with every mass set to 25 u, melted the middle of the stack at 5000 K, held it at 3200 K for 4.5 ps, cooled it to 1400 K in 9 ps and then to 100 K, and relaxed it. r²SCAN in our DFT code at 500 eV (PAW, Γ point, dipole correction) then relaxed it for up to 12 steps, towards 0.12 eV/Å. Atoms tagged 0 stayed where the potentials put them, and those tagged 2 moved as one body. The undoped stacks' and crystalline oxides' values were calculated beforehand in our DFT code, with the same PAW files. A threshold shift is the vacuum step of a blank, which is the same stack with a layer of HfO₂, less this stack's. The learned potential is poor for open 4f shells, so it melted Y in place of Ho, and only the DFT relaxation tells the two apart. There Ho is trivalent, with its 4f electrons held in the core, so their levels are left out of the gap. The blank's layer has as many cations as this one. What HSE06 adds to the blank is taken from a blank with eight. No cell was tested for whether bonds still join the silica to the hafnia.", "check_against_measurements": "At this dose the method failed its check. With La, Al and Y, mean shifts from the blank were 0.37 V off, where predicting no shift gives 0.29, though the three came out in the measured order. From the stack with no layer, which wasn't the check's zero, they were 0.20 V off. The measured values were interpolated or scaled from other doses, and the other elements and quantities are unchecked at this one. No measured shift was compared for Be. No measured shift was compared for Ho.", "limits": "There is no silicon channel, gate metal or fixed charge, and the layer was put at the interface by hand. The potentials have no explicit long-range electrostatics. PET-MAD's energies favour large dipoles more than r²SCAN's do, so it probably exaggerates differences between layers. The slab's free faces can set its gap. The melt's height is fixed by an assumed volume for each oxide, which the added thickness mostly repeats.", "note": "This is one small glass. Its step scatters from glass to glass by 0.6 to 1.2 V, depending on the layer, so only the mean of many is a prediction. A state's shares are as our DFT code divides it among the atoms, and another division would give other shares.", "caution": "Some of these results are doubtful; see the notes after them.", "zero_of_the_shifts": "The blank only adds HfO₂ to HfO₂, which should shift nothing, yet its vacuum step lies 0.41 ± 0.05 V from that of the stack with no layer, for an unknown cause. So the zero of these shifts is unsure by about that much, and those from the blank were mostly more negative than the measured ones. This layer's mean shift is negative from the blank and positive from the stack with no layer, so the calculation doesn't show which way it moves a threshold.", "threshold_shift_of_all_cells_V": {"mean": -0.375, "standard_error": 0.075, "cells": 128, "mean_from_the_stack_with_no_layer": 0.035}, "r2SCAN": {"vacuum_step_hafnia_less_silica_eV": -1.387, "slab_gap_eV": 4.562, "highest_filled_state_shares": {"O": 0.95, "Si": 0.0, "Hf": 0.05, "Be": 0.0, "Ho": 0.0}, "lowest_empty_state_shares": {"O": 0.42, "Si": 0.0, "Hf": 0.54, "Be": 0.0, "Ho": 0.04}, "threshold_shift_V": -0.864, "largest_force_left_eV_per_angstrom": 0.114, "dopants": {"Be": {"effective_coordination_number": 2.89, "oxygen_bond_angstrom": 1.542, "share_of_its_oxygens_on_Si": 0.69, "share_of_its_oxygens_on_Hf": 0.31}, "Ho": {"effective_coordination_number": 4.95, "oxygen_bond_angstrom": 2.255, "share_of_its_oxygens_on_Si": 0.4, "share_of_its_oxygens_on_Hf": 0.68}}, "Si_O_Si_bridges": 38, "oxygens_on_one_Si": 20, "O_O_bonds": 0}, "structure_from_the_learned_potentials": {"cell_angstrom": [10.5, 10.5, 29.0], "elements": "O O O O O Si Si Si Si O Si Si O O O O O O O O Si Si O O Si Si O O O O Si O O Si Si O O Si O O Si Si Si Si O Si O O O O O O Si Si O O O Si O O O O O Si O O O O O Si O O Hf O Hf Hf Hf Hf O O O O O O O O O O O Hf O O O O O O O O O O O O O O Hf Hf Hf O O O O O Hf Hf Hf O O O O O Hf Hf Hf Hf Hf Hf O Hf O Hf Hf O O O O O Hf Hf O O Hf O O O O Be O O Ho O O Ho Be Be Be O Ho O Be Ho O O O O Ho Be O O O O Ho", "tags": "011010011110010011100101011000111100001111111011100001110000000000111001221111211121211221222121121212211212212121211212122122221122111121222112111111111111111111111111111", "positions_angstrom": [[1.5, 6.109, 8.468], [1.357, 5.035, 11.946], [4.334, 8.063, 13.145], [9.453, 1.032, 5.141], [9.28, 5.722, 9.31], [4.208, 8.184, 6.146], [9.647, 2.476, 5.936], [0.254, 4.607, 12.994], [10.398, 8.5, 11.444], [4.403, 9.829, 11.021], [7.939, 4.767, 9.326], [3.072, 6.487, 8.335], [7.533, 4.379, 7.837], [10.405, 5.817, 14.016], [8.498, 3.562, 5.523], [2.8, 2.696, 7.46], [2.096, 1.461, 9.649], [3.819, 5.826, 17.462], [6.559, 9.468, 12.649], [9.347, 2.106, 7.499], [7.524, 4.675, 6.251], [9.787, 6.566, 15.279], [7.769, 8.031, 7.58], [3.939, 6.546, 9.845], [6.704, 9.218, 7.61], [10.496, 6.706, 8.818], [7.164, 7.075, 13.602], [3.265, 4.152, 5.376], [8.193, 6.123, 5.866], [9.105, 8.671, 5.34], [3.306, 1.374, 13.542], [7.053, 1.983, 14.301], [9.058, 0.594, 9.687], [5.656, 2.37, 14.998], [9.963, 10.041, 5.652], [0.976, 9.902, 5.133], [5.645, 8.907, 6.425], [2.952, 1.328, 8.325], [4.276, 2.525, 14.149], [2.686, 1.804, 12.178], [7.284, 8.012, 12.308], [4.91, 9.436, 12.522], [9.248, 2.946, 11.346], [5.412, 6.2, 10.69], [9.322, 4.219, 12.307], [2.338, 2.895, 5.904], [0.179, 2.234, 11.029], [0.968, 7.987, 12.57], [6.342, 7.487, 11.071], [3.351, 7.867, 7.499], [0.69, 3.065, 5.771], [9.98, 10.101, 7.275], [4.397, 5.188, 6.014], [5.262, 10.461, 9.761], [5.879, 9.166, 8.99], [6.523, 5.276, 9.939], [5.934, 4.643, 5.811], [2.359, 10.478, 5.748], [3.961, 5.355, 7.582], [3.424, 9.337, 5.326], [2.252, 0.192, 7.38], [2.692, 1.472, 5.154], [4.458, 0.77, 8.588], [8.807, 7.499, 6.473], [10.143, 7.243, 7.336], [4.354, 6.725, 5.399], [8.827, 8.236, 11.837], [8.394, 3.392, 10.054], [4.835, 5.58, 12.071], [9.003, 0.622, 8.056], [7.481, 0.161, 7.626], [0.196, 7.811, 9.987], [3.972, 5.096, 23.438], [5.122, 3.345, 23.863], [7.948, 8.576, 19.665], [7.972, 1.472, 19.66], [0.042, 6.772, 18.591], [0.632, 2.137, 15.368], [10.372, 3.355, 23.867], [9.187, 6.878, 20.077], [4.013, 6.858, 19.886], [1.575, 3.396, 20.143], [2.68, 3.353, 23.814], [2.365, 8.523, 15.405], [5.443, 5.096, 22.049], [9.229, 10.119, 19.492], [9.88, 1.933, 19.14], [5.442, 8.598, 22.046], [10.369, 10.354, 23.862], [7.665, 8.108, 16.317], [7.927, 10.352, 23.812], [7.969, 8.602, 21.855], [5.443, 1.6, 22.044], [8.359, 6.02, 15.844], [2.677, 10.35, 23.809], [0.198, 10.079, 11.48], [4.179, 3.616, 19.51], [2.721, 1.605, 21.854], [1.072, 8.573, 18.368], [2.72, 8.604, 21.85], [9.495, 0.948, 14.388], [5.119, 10.348, 23.859], [5.117, 6.846, 23.862], [10.48, 0.141, 16.45], [5.29, 7.0, 18.297], [1.308, 10.355, 22.336], [0.491, 3.365, 18.221], [7.97, 5.101, 21.857], [10.368, 6.851, 23.863], [0.449, 6.399, 16.427], [7.925, 6.855, 23.812], [6.622, 6.914, 20.184], [6.561, 3.349, 22.337], [0.392, 0.066, 18.473], [1.311, 3.355, 22.338], [6.794, 10.363, 20.216], [6.644, 8.543, 18.09], [7.972, 1.604, 21.856], [8.994, 7.916, 17.816], [7.929, 3.352, 23.814], [2.975, 5.091, 19.732], [3.97, 8.598, 23.435], [9.22, 8.601, 23.44], [7.847, 5.26, 19.777], [6.557, 6.848, 22.338], [9.223, 5.101, 23.441], [2.676, 6.853, 23.805], [3.975, 1.598, 23.438], [1.45, 6.856, 20.209], [2.326, 5.486, 16.224], [6.558, 10.35, 22.337], [0.192, 8.604, 22.05], [7.357, 1.809, 17.756], [7.215, 3.34, 20.167], [1.828, 10.348, 20.091], [1.776, 3.587, 16.347], [9.224, 1.604, 23.441], [2.659, 8.468, 19.663], [0.193, 1.607, 22.051], [2.721, 5.098, 21.852], [1.306, 6.852, 22.334], [5.942, 3.924, 15.502], [6.69, 5.449, 18.097], [0.191, 5.102, 22.048], [5.403, 1.126, 16.096], [7.791, 0.98, 10.674], [1.477, 5.211, 18.318], [5.648, 7.54, 16.019], [3.117, 1.818, 19.693], [6.382, 0.9, 10.367], [3.198, 5.756, 14.468], [5.442, 5.938, 14.296], [1.803, 2.014, 11.001], [9.107, 0.232, 15.713], [6.814, 0.816, 16.72], [7.722, 10.146, 16.112], [0.829, 9.402, 14.374], [1.684, 1.609, 18.01], [8.257, 1.475, 13.563], [7.774, 3.984, 16.794], [3.931, 8.807, 18.12], [2.133, 0.881, 14.616], [0.646, 3.298, 13.846], [9.503, 8.165, 15.063], [4.168, 9.322, 15.907], [10.34, 0.729, 10.618], [8.378, 1.694, 11.977], [9.383, 4.773, 18.522], [9.753, 2.993, 16.557], [4.292, 0.04, 13.58], [2.76, 6.566, 12.416]]}, "structure_after_r2SCAN": {"cell_angstrom": [10.5, 10.5, 29.0], "elements": "O O O O O Si Si Si Si O Si Si O O O O O O O O Si Si O O Si Si O O O O Si O O Si Si O O Si O O Si Si Si Si O Si O O O O O O Si Si O O O Si O O O O O Si O O O O O Si O O Hf O Hf Hf Hf Hf O O O O O O O O O O O Hf O O O O O O O O O O O O O O Hf Hf Hf O O O O O Hf Hf Hf O O O O O Hf Hf Hf Hf Hf Hf O Hf O Hf Hf O O O O O Hf Hf O O Hf O O O O Be O O Ho O O Ho Be Be Be O Ho O Be Ho O O O O Ho Be O O O O Ho", "tags": "011010011110010011100101011000111100001111111011100001110000000000111001221111211121211221222121121212211212212121211212122122221122111121222112111111111111111111111111111", "positions_angstrom": [[1.5, 6.109, 8.468], [1.344, 5.254, 11.856], [4.352, 8.246, 13.15], [9.453, 1.032, 5.141], [9.272, 5.794, 9.321], [4.208, 8.184, 6.146], [9.647, 2.476, 5.936], [0.306, 4.747, 12.94], [10.42, 8.583, 11.391], [4.396, 9.902, 10.986], [7.945, 4.822, 9.311], [3.072, 6.487, 8.335], [7.533, 4.379, 7.837], [10.393, 5.938, 13.975], [8.498, 3.562, 5.523], [2.8, 2.696, 7.46], [2.044, 1.428, 9.622], [3.753, 6.279, 17.314], [6.593, 9.595, 12.546], [9.347, 2.106, 7.499], [7.524, 4.675, 6.251], [9.717, 6.856, 15.098], [7.769, 8.031, 7.58], [3.94, 6.587, 9.832], [6.704, 9.218, 7.61], [10.513, 6.74, 8.819], [7.174, 7.228, 13.507], [3.265, 4.152, 5.376], [8.193, 6.123, 5.866], [9.105, 8.671, 5.34], [3.364, 1.567, 13.465], [7.108, 2.274, 14.219], [9.087, 0.623, 9.681], [5.681, 2.646, 14.874], [9.963, 10.041, 5.652], [0.976, 9.902, 5.133], [5.645, 8.907, 6.425], [2.952, 1.328, 8.325], [4.322, 2.763, 13.985], [2.727, 1.912, 12.088], [7.299, 8.13, 12.202], [4.945, 9.582, 12.478], [9.281, 3.03, 11.318], [5.428, 6.276, 10.66], [9.369, 4.292, 12.293], [2.338, 2.895, 5.904], [0.203, 2.316, 10.988], [0.976, 8.094, 12.536], [6.346, 7.58, 10.992], [3.351, 7.867, 7.499], [0.69, 3.065, 5.771], [9.98, 10.101, 7.275], [4.397, 5.188, 6.014], [5.288, 10.488, 9.738], [5.878, 9.175, 8.983], [6.532, 5.33, 9.931], [5.934, 4.643, 5.811], [2.359, 10.478, 5.748], [3.961, 5.355, 7.582], [3.424, 9.337, 5.326], [2.252, 0.192, 7.38], [2.692, 1.472, 5.154], [4.458, 0.77, 8.588], [8.807, 7.499, 6.473], [10.143, 7.243, 7.336], [4.354, 6.725, 5.399], [8.836, 8.326, 11.709], [8.425, 3.46, 10.031], [4.854, 5.725, 12.064], [9.003, 0.622, 8.056], [7.481, 0.161, 7.626], [0.245, 7.889, 9.944], [3.974, 5.6, 23.207], [5.124, 3.849, 23.632], [7.898, 9.058, 19.428], [7.965, 1.939, 19.45], [0.009, 7.278, 18.398], [0.761, 2.428, 15.376], [10.374, 3.858, 23.636], [9.153, 7.357, 19.868], [4.0, 7.352, 19.702], [1.567, 3.876, 19.903], [2.682, 3.856, 23.583], [2.261, 8.597, 15.254], [5.444, 5.6, 21.818], [9.198, 10.59, 19.305], [9.879, 2.41, 18.965], [5.443, 9.102, 21.816], [10.37, 10.858, 23.631], [7.621, 8.47, 16.103], [7.928, 10.856, 23.582], [7.97, 9.106, 21.624], [5.445, 2.103, 21.813], [8.299, 6.357, 15.71], [2.679, 10.853, 23.579], [0.215, 10.17, 11.488], [4.155, 4.104, 19.292], [2.723, 2.108, 21.624], [1.036, 9.058, 18.193], [2.721, 9.107, 21.619], [9.593, 1.217, 14.249], [5.121, 10.852, 23.629], [5.119, 7.35, 23.631], [10.515, 0.468, 16.323], [5.266, 7.444, 18.099], [1.309, 10.858, 22.106], [0.446, 3.891, 18.016], [7.972, 5.604, 21.626], [10.37, 7.355, 23.632], [0.33, 6.82, 16.293], [7.927, 7.359, 23.582], [6.594, 7.404, 19.953], [6.562, 3.852, 22.106], [0.368, 0.55, 18.325], [1.312, 3.859, 22.108], [6.766, 10.842, 19.984], [6.586, 9.002, 17.85], [7.974, 2.108, 21.625], [8.939, 8.377, 17.607], [7.931, 3.856, 23.583], [2.964, 5.591, 19.499], [3.972, 9.101, 23.204], [9.222, 9.105, 23.21], [7.812, 5.739, 19.542], [6.558, 7.352, 22.107], [9.225, 5.605, 23.21], [2.678, 7.357, 23.575], [3.977, 2.102, 23.207], [1.445, 7.358, 20.002], [2.254, 6.044, 16.043], [6.56, 10.854, 22.106], [0.193, 9.107, 21.82], [7.367, 2.181, 17.539], [7.202, 3.82, 19.924], [1.836, 10.862, 19.861], [1.703, 4.13, 16.198], [9.226, 2.107, 23.211], [2.649, 8.949, 19.443], [0.195, 2.111, 21.82], [2.723, 5.602, 21.622], [1.307, 7.356, 22.103], [5.941, 4.206, 15.373], [6.652, 5.89, 17.875], [0.193, 5.606, 21.818], [5.403, 1.414, 15.958], [7.821, 1.047, 10.654], [1.423, 5.728, 18.149], [5.595, 7.89, 15.838], [3.064, 2.335, 19.446], [6.418, 0.93, 10.314], [3.204, 6.0, 14.321], [5.427, 6.181, 14.24], [1.809, 2.083, 10.945], [9.16, 0.569, 15.573], [6.822, 1.125, 16.546], [7.767, 10.501, 15.918], [0.787, 9.655, 14.196], [1.632, 2.097, 17.712], [8.304, 1.699, 13.509], [7.762, 4.324, 16.644], [3.872, 9.217, 17.86], [2.241, 1.054, 14.588], [0.816, 3.453, 13.74], [9.466, 8.45, 14.793], [4.053, 9.552, 15.656], [10.391, 0.807, 10.577], [8.391, 1.789, 11.927], [9.327, 5.214, 18.302], [9.749, 3.342, 16.363], [4.37, 0.237, 13.502], [2.792, 6.728, 12.313]]}, "notes_on_the_results": {"known_limit": "Where our DFT code holds a lanthanide's 4f shell in the core, it uses pslibrary's PAW files with an added f projector. That projector was set by agreement with VASP, so a repeat in VASP isn't wholly independent. "}, "run_times": ["melt and quench of 2 cells with the learned potential PET-MAD, 64 runs (171 atoms): 2,297 to 5,352 s each on 4 vCPUs (AMD EPYC, Intel Xeon).", "r²SCAN relaxation in our DFT code, 128 runs (171 atoms): 134 to 730 s each on 16 vCPUs (AMD EPYC, Intel Xeon).", "HSE06 single point in our DFT code, 4 runs (171 atoms): 404 to 484 s each on 16 vCPUs (AMD EPYC)."]}